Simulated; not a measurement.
{"formula": "Y2MoO6", "space_group": "C2/c", "property": "surface energy and band edges", "of": {"face": "(0 1 0)", "termination": "2 O, with 2 O at 0.14 Å, 2 O at 0.37 Å and Y at 0.98 Å beneath it as cut"}, "method": {"name": "r²SCAN on a slab, with HSE06 for the band edges that are marked so", "program": "dft", "known_error": "In our tests on ten faces, ionisation energies were on average 0.4 eV off in HSE06 and 0.8 in r²SCAN, and up to 1.1 and 1.7 too low (MgO), and seven faces' affinities 0.3 and 0.4 eV off on average, and up to 0.9 and 1.2; the surface energy is untested."}, "notes": ["The band edges are the crystal's own, and leave out the face's states in the gap.", "The cut breaks 19.2 Y–O (2.26 to 2.54 Å) bonds per nm², for the two new faces together.", "The slab is bare and stoichiometric. A learned potential (PET-OMat) chose its cut and starting positions, from which r²SCAN relaxed it, with its middle held. A reconstruction may have been missed.", "The remaining notes are on the crystal's structure and ground state.", "The gap in r²SCAN is typically 20 to 30% too narrow, by our tests."], "structure": {"cell": {"a": 16.382, "b": 11.033, "c": 5.353, "beta": 108.42}, "sites": [["Y", "4e", 0, 0.1076, 0.25], ["Y", "4e", 0, 0.6359, 0.25], ["Y", "8f", 0.1679, 0.1162, 0.8788], ["Mo", "8f", 0.1544, 0.3594, 0.4398], ["O", "8f", 0.0722, 0.2356, 0.5835], ["O", "8f", 0.08, 0.4683, 0.4872], ["O", "8f", 0.0917, 0.0187, 0.0784], ["O", "8f", 0.1061, 0.2799, 0.1339], ["O", "8f", 0.2279, 0.2963, 0.7411], ["O", "8f", 0.2354, 0.448, 0.3642]], "relaxed_in": "r²SCAN", "starting_structure": "a measured one from the Crystallography Open Database", "slab": {"atoms": 108, "thickness_A": 16.5, "surface_cell": {"a": 5.35, "b": 15.54, "gamma": 90.7}}}, "values": {"surface_energy_J_per_m2": 1.13, "ionisation_energy_eV": 7.09, "electron_affinity_eV": 4.71, "ionisation_energy_hse06_eV": 7.84, "electron_affinity_hse06_eV": 4.42, "gap_at_face_eV": 1.96, "filled_surface_states_above_valence_top_eV": 0.43, "tensile_surface_stress_averaged_over_directions_N_per_m": 1.0, "outer_atoms_move_out_from_slab_middle_A": {"O": -0.17}}, "ground_state": {"method": "r²SCAN", "program": "dft", "energy_above_hull_meV_per_atom": 0, "magnetic_order": "none"}, "run_times": {"this_property": ["The learned potential PET-OMat, first guess at the structure, which DFT may not use (36 atoms): 14 s on 4 vCPUs (AMD EPYC).", "The learned potential PET-OMat, screening and relaxations of candidate slabs, 4 runs: from 2.5 min (at most 128 atoms, 1 face) to 11 min (at most 128 atoms, 12 faces) on 16 vCPUs (AMD EPYC), summing to 29 min.", "r²SCAN relaxation in a fixed cell, 6 runs (6 k-points, cell with vacuum): from 30 s (72 atoms, 6 steps) to 59 s (108 atoms, 7 steps) on 16 vCPUs, summing to 4.4 min.", "r²SCAN single point, 12 runs: from 9 s (36 atoms, 36 k-points) to 57 s (108 atoms, 8 k-points, cell with vacuum) on 16 vCPUs, summing to 5.0 min.", "r²SCAN single point with band energies, 3 runs (108 atoms, cell with vacuum): from 79 s (8 k-points, bands at 18 k-points) to 89 s (8 k-points, bands at 22 k-points) on 16 vCPUs (AMD EPYC), summing to 4.3 min.", "r²SCAN single point with band energies, 2 runs (36 atoms, bands at 1 k-point): 11 s (18 k-points) and 13 s (24 k-points) on 4 vCPUs (AMD EPYC).", "HSE06 single point with band energies (36 atoms, 24 k-points, bands at 1 k-point): 50 s on 16 vCPUs (AMD EPYC).", "HSE06 single point, 3 runs (72 atoms, cell with vacuum): from 38 min (3 k-points) to 3.6 h (6 k-points) on 16 vCPUs, summing to 5.7 h.", "Together these used 103 vCPU-hours.", "These runs were for 3 cuts of its faces together."]}}